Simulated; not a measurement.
{"step": "SiClF3* → SiClF2* + F*", "face": "tetragonal WSi₂(112)", "about": "Part of a network of reactions for the thermal atomic layer deposition of WSi2 on itself. The slab was cut from the crystal at rev-vdW-DF2's lattice (a = 3.226, c = 7.858 Å), and is 8.4 Å thick, with its lowest 57% of atoms held and Si outermost. In rev-vdW-DF2 it had the lowest surface energy of 19 endings of 9 low-index faces that aren't polar, each in its smallest cell, at chemical potentials midway between those of the film's equilibria with its two neighbouring solids. In rev-vdW-DF2's tests of this slab with Cl, CO and an adatom, a finer k-mesh than the energies' moved an energy of adsorption by up to 0.005 eV (0.3%), a wider cell (where the site was the same) by 0.04 eV (2.4%), and more held layers by 0.09 eV (5.5%), where the percentages are of those energies' mean size. Its outer atoms shift off their symmetric places, in patterns that lie within 0.02 eV a cell of one another. The film is taken to be this form of the crystal, though it may grow in another, or be amorphous.", "method": "Plane-wave PAW DFT in our DFT code. rev-vdW-DF2 made the structures and vibrations, from starts that learned potentials proposed, and r²SCAN+rVV10, optB88-vdW and RPBE are single points on those structures. optB88-vdW is close kin to rev-vdW-DF2, so their agreement shows little, and RPBE has no dispersion, so it binds large fragments too weakly. A star marks what is adsorbed. Each fragment is alone in its cell on a clean face, where a film that grows is crowded and rough. Energies are electronic, with no zero-point energy unless they say so. The slab is W24Si60, with its lowest 48 atoms held, in a cell of 1.24 nm² by 27.5 Å, with a dipole correction. Its k-mesh is 2×2 shifted for structures and 3×3 for energies, which are extrapolated from a Gaussian smearing of 0.2 eV. Each energy had a search for lower electronic states. rev-vdW-DF2's also tested for a magnet, and the other methods have spin only where it found one. Wavenumbers are with the slab held still, so by the reduced mass the stretch of a bond to one of its atoms is too low, by up to about half where that atom is much the lighter. Reactants and products are each at their lowest found, and apart, from runs that aren't among those timed here. For a metal complex that any cycle doses, a whole silane, H2, O2, O3 and N2O, that is only among the forms in which it lands from the gas. Free molecules and solids were relaxed in rev-vdW-DF2 too, in cells and meshes of their own, and each method has one cutoff for them and the slab. Atoms count as bonded within 1.22 times the sum of their covalent radii plus 0.1 Å, and hollows of different stacking aren't told apart.", "search": "The learned potential PET-MAD began 36 scans and 80 guesses with the bonds half made, and refined the lowest, which it also tried at 24 other places. Another learned potential climbed from 32 copies of the lowest tops. DFT tried 4 of the lowest paths, and a lower one may exist. Moves between sites and conformers are taken to be faster than the step. One calculator jumped between all these structures, which is the likely cause of any warning on its trajectory's energy.", "known_errors": ["Against 15 barriers of small molecules on Ru, Rh, Ir and NiAl, derived from measurements (three are those of functionals that match molecular beams, one of them RPBE), the mean absolute error was 0.41 eV (46% of the mean size) in rev-vdW-DF2, 0.50 (55%) in r²SCAN+rVV10, 0.35 (39%) in optB88-vdW and 0.16 (18%) in RPBE. On average rev-vdW-DF2 put the 7 from the gas 0.56 eV (77%) too low, the 5 splittings on the surface 0.29 eV (31%) too low and the 3 recombinations 0.28 eV (22%) too high. In rev-vdW-DF2, 29 differences between them of over 0.2 eV (0.87 on average) were 58% off, and 86% had the right sign. So rev-vdW-DF2 missed our pass mark (0.2 eV and 25%, with differences under 50% off and 85% right in sign). RPBE met it. Trends between faces are barely tested. No measured case had a halogen, a precursor or a large ligand, or was on Mo or a silicide.", "A random 162 steps were searched again on PET-MAD alone, about three times as hard and from another seed. In rev-vdW-DF2 its top was over 0.1 eV lower (about 14% of a typical barrier) in 24, and that much higher in 11. Only 10 of the lower ones were converged saddles that lead to the products, and those were at most 0.5 eV lower.", "As a test of the program alone, VASP made r²SCAN+rVV10 single points on the same structures for 1099 steps of smaller fragments without spin. Its barriers differed from our DFT code's by a mean 0.004 eV (0.6% of their mean size), and by at most 0.03."], "outcome": "The top is a saddle that was converged on DFT's forces, with a negative curvature along its mode. DFT relaxations from its two sides gave the structures before and after it. Those could stop at 0.05 eV/Å, so either may be a shelf and no true minimum.", "top_above_the_reactants_eV": {"rev-vdW-DF2": 0.74, "r²SCAN+rVV10": 0.85, "optB88-vdW": 0.72, "RPBE": 0.9, "range": "0.18 eV, 22% of their mean size (0.13 eV without RPBE)"}, "top_above_the_free_molecule_eV": {"rev-vdW-DF2": 0.46, "r²SCAN+rVV10": 0.54, "optB88-vdW": 0.36, "RPBE": 1.02, "range": "0.66 eV, 111% of their mean size (0.18 eV without RPBE)", "signs": "agree"}, "reaction_energy_eV": {"rev-vdW-DF2": -1.11, "r²SCAN+rVV10": -1.19, "optB88-vdW": -1.11, "RPBE": -1.05, "range": "0.14 eV, 13% of their mean size (0.08 eV without RPBE)", "signs": "agree"}, "rates": {"about": "By transition-state theory, at kT/h over the highest in free energy of the top and the two sides, with no tunnelling, diffusion or count of equivalent paths. Where two fragments meet, a constant is per site, and is to be multiplied by both coverages. The adsorbate's atoms vibrate harmonically on a rigid slab, with imaginary modes and those under 50 cm⁻¹ raised to that, which understates the entropy of what is loosely bound.", "°C": [200, 300, 400], "forward": {"rev-vdW-DF2_zero_point_change_to_the_top_eV": -0.04, "rev-vdW-DF2_prefactor_over_the_top_at_300_°C_per_s": "3.6e+11", "log10_rate_constant_per_s": {"rev-vdW-DF2": [4.1, 5.4, 6.4], "r²SCAN+rVV10": [2.9, 4.5, 5.5], "optB88-vdW": [4.3, 5.6, 6.5], "RPBE": [2.4, 4.0, 5.2], "range": [1.9, 1.6, 1.3], "range_without_RPBE": [1.4, 1.1, 1.0]}}, "backward": {"rev-vdW-DF2_zero_point_change_to_the_top_eV": -0.01, "rev-vdW-DF2_prefactor_over_the_top_at_300_°C_per_s": "1.5e+12", "log10_rate_constant_per_s": {"rev-vdW-DF2": [-7.3, -3.9, -1.5], "r²SCAN+rVV10": [-9.4, -5.7, -3.0], "optB88-vdW": [-7.2, -3.8, -1.4], "RPBE": [-8.4, -4.8, -2.3], "range": [2.2, 1.9, 1.6], "range_without_RPBE": [2.2, 1.9, 1.6]}}, "from_the_gas": {"about": "Of an ideal gas that is trapped at every collision, and then either leaves or takes this step, on 15 sites a nm².", "collisions_per_site_and_s_at_10_Pa": [7400.0, 6700.0, 6200.0], "log10_chance_per_collision": {"rev-vdW-DF2": [-9.1, -8.1, -7.4], "r²SCAN+rVV10": [-10.0, -8.8, -8.0], "optB88-vdW": [-8.1, -7.3, -6.7], "RPBE": [-15.1, -13.0, -11.6], "range": [7.0, 5.7, 4.9], "range_without_RPBE": [1.9, 1.5, 1.3]}}}, "in_rev-vdW-DF2": {"apart": {"SiClF3*": "no bond to the slab", "F*": "F to 1 Si", "SiClF2*": "Si to 1 Si"}, "along_the_path": {"before": {"eV_against_the_top_on_the_structures_mesh": -0.73, "parting_F1–Si2_Å": 1.58, "bonded": "no bond to the slab"}, "top": {"eV_against_the_top_on_the_structures_mesh": 0.0, "parting_F1–Si2_Å": 1.77, "bonded": "Si to 1 Si"}, "after": {"eV_against_the_top_on_the_structures_mesh": -1.01, "parting_F1–Si2_Å": 3.48, "bonded": "F to 1 Si; Si to 1 Si"}}, "at_the_top": {"bonds_to_the_slab_Å": {"Si2–Si(s)": [2.41]}, "own_bonds_Å": {"F1–Si2": 1.77, "Si2–F3": 1.67, "Si2–F4": 1.61, "Si2–Cl5": 2.09}, "bader_charge_e": -0.51, "bader_charges_e": {"F1": -0.85, "Si2": 2.77, "F3": -0.85, "F4": -0.84, "Cl5": -0.74}, "work_function_eV": {"clean": 4.63, "with_it": 5.95}, "largest_move_of_a_slab_atom_Å": 0.12, "wavenumbers_cm-1": "38i 17 29 62 102 136 156 262 305 348 385 435 510 702 840", "structure_Å": "F1 0.00 0.00 1.90; Si2 1.50 -0.76 2.47; F3 2.99 -1.46 2.69; F4 1.80 0.54 3.37; Cl5 0.42 -2.31 3.35; Si(s) 2.02 -0.89 0.12"}}, "notes": ["SiClF3* is taken as it lands from the gas, with no full bond from its Si to the slab. A form with one may be much lower, and may be the one in which it lands on another face.", "In RPBE the reactant lies above the free molecule at this structure, so that method's rates here mean little."], "run_times": ["a search for a fragment's poses with the learned potential PET-MAD (89 atoms): 953 s on 16 vCPUs (AMD EPYC).", "a search for a step's saddles with the learned potential PET-MAD (89 atoms): 6,021 s on 16 vCPUs (AMD EPYC).", "rev-vdW-DF2 search for a saddle and its ends in our DFT code, with the learned potential PET-MAD choosing the steps, 2 runs (89 atoms): 633 to 947 s each on 16 vCPUs (AMD EPYC).", "rev-vdW-DF2 relaxation of a slab in our DFT code (84 atoms): 26 s on 16 vCPUs (AMD EPYC).", "rev-vdW-DF2 single point on a slab in our DFT code, with a search for lower electronic states, 3 runs (84 to 89 atoms): 15 to 363 s each on 16 vCPUs (AMD EPYC).", "r²SCAN+rVV10 single point on a slab in our DFT code, with a search for lower electronic states, 2 runs (84 to 89 atoms): 90 to 178 s each on 16 vCPUs (AMD EPYC).", "optB88-vdW single point on a slab in our DFT code, with a search for lower electronic states, 2 runs (84 to 89 atoms): 30 to 64 s each on 16 vCPUs (AMD EPYC).", "RPBE single point on a slab in our DFT code, with a search for lower electronic states, 2 runs (84 to 89 atoms): 39 to 59 s each on 16 vCPUs (Intel Xeon).", "searches for saddles and their ends with a learned potential, and not DFT (89 atoms): 24 s on one shared H100.", "rev-vdW-DF2 force constants of an adsorbate by finite differences in our DFT code (89 atoms): 526 s on 16 vCPUs (AMD EPYC)."]}